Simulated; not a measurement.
{"series": "Loss of OMe from MMe(OMe)3 as a radical, in the gas", "what_changes": "the central atom, M", "about": "These values are gathered from the members' own records, and the series may have further members that aren't given here. A pair of members is compared in the methods that have both. The methods disagree on it if two put it in opposite orders, each by more than any stated margin, and it's otherwise too close to tell if one is within that margin. Signs are counted likewise. A percentage is null where the mean size is within the margin. Agreement between methods doesn't show that they're right.", "quantities": [{"quantity": "the reaction's enthalpy at 298 K, in kJ/mol", "methods_and_checks": [{"for": ["TiMe(OMe)3", "ZrMe(OMe)3", "HfMe(OMe)3"], "about": "Single points, in Gaussian bases, on PBE0-D3(BJ) structures, with shared vibrational and spin–orbit terms. CCSD(T) is in a triple-zeta basis, with MP2's correction to quadruple zeta. A member may never have been made. The check that follows covers only the members that are marked as within it. On 30 measured transition metals' bond enthalpies (nearly all to F, Cl or methyl, and none of them to Zr or Hf), ωB97M-V is off by a mean of 18 kJ/mol (4.8%), and passes the marks that were set beforehand."}, {"for": ["SiMe(OMe)3", "GeMe(OMe)3", "SnMe(OMe)3"], "about": "Single points, in Gaussian bases, on PBE0-D3(BJ) structures, with shared vibrational and spin–orbit terms. CCSD(T) is in a triple-zeta basis, with MP2's correction to quadruple zeta. A member may never have been made. The check that follows covers only the members that are marked as within it. On 36 measured main-group bond enthalpies (nearly all to H, halogens or alkyls, and none of them to Ga or In), ωB97M-V is off by a mean of 10 kJ/mol (3.1%), and passes the marks that were set beforehand."}], "members": [{"member": "TiMe(OMe)3", "note": "ωB97M-V's reaction energy is 31 kJ/mol below CCSD(T)'s 450 (both electronic), so the main value is unsure.", "ωB97M-V": 403.1, "PBE0-D3(BJ)": 402.6, "r²SCAN-D4": 423.8, "ωB97M(2)": 424.9, "CCSD(T)": 433.6}, {"member": "ZrMe(OMe)3", "ωB97M-V": 488.4, "PBE0-D3(BJ)": 470.9, "r²SCAN-D4": 467.7, "ωB97M(2)": 493.5, "CCSD(T)": 498.9}, {"member": "HfMe(OMe)3", "ωB97M-V": 508.4, "PBE0-D3(BJ)": 488.5, "r²SCAN-D4": 486.8, "ωB97M(2)": 513.8, "CCSD(T)": 524.8}, {"member": "SiMe(OMe)3", "ωB97M-V": 512.7, "PBE0-D3(BJ)": 478.7, "r²SCAN-D4": 475.1, "ωB97M(2)": 513.0, "CCSD(T)": 517.6}, {"member": "GeMe(OMe)3", "ωB97M-V": 379.9, "PBE0-D3(BJ)": 361.9, "r²SCAN-D4": 354.0, "ωB97M(2)": 392.8, "CCSD(T)": 399.9}, {"member": "SnMe(OMe)3", "ωB97M-V": 319.2, "PBE0-D3(BJ)": 299.4, "r²SCAN-D4": 290.5, "ωB97M(2)": 329.8, "CCSD(T)": 334.4}], "agreement": {"margin": 4.0, "all methods": {"on_each_member's_sign": {"agree": 6, "disagree": 0}, "on_each_pair's_order": {"agree": 14, "disagree": 1}}, "PBE0-D3(BJ) against ωB97M-V": {"on_each_member's_sign": {"agree": 6, "disagree": 0}, "on_each_pair's_order": {"agree": 14, "disagree": 1}, "mean_difference": -18.3, "mean_absolute_difference_as_percent_of_the_mean_size": 4.2, "mean_absolute_difference_in_changes_between_members_as_percent_of_their_mean_size": 12.3}, "r²SCAN-D4 against ωB97M-V": {"on_each_member's_sign": {"agree": 6, "disagree": 0}, "on_each_pair's_order": {"agree": 14, "disagree": 1}, "mean_difference": -19.0, "mean_absolute_difference_as_percent_of_the_mean_size": 5.9, "mean_absolute_difference_in_changes_between_members_as_percent_of_their_mean_size": 22.2}, "ωB97M(2) against ωB97M-V": {"on_each_member's_sign": {"agree": 6, "disagree": 0}, "on_each_pair's_order": {"agree": 14, "disagree": 0, "too_close_to_tell": 1}, "mean_difference": 9.35, "mean_absolute_difference_as_percent_of_the_mean_size": 2.1, "mean_absolute_difference_in_changes_between_members_as_percent_of_their_mean_size": 9.5}, "CCSD(T) against ωB97M-V": {"on_each_member's_sign": {"agree": 6, "disagree": 0}, "on_each_pair's_order": {"agree": 14, "disagree": 1}, "mean_difference": 16.2, "mean_absolute_difference_as_percent_of_the_mean_size": 3.7, "mean_absolute_difference_in_changes_between_members_as_percent_of_their_mean_size": 11.0}}}, {"quantity": "the length of the bond that breaks, in Å", "methods_and_checks": ["Relaxed in PBE0-D3(BJ), in the DFT code. On 33 measured gas-phase bond lengths, PBE0-D3(BJ) is off by a mean of 0.009 Å (0.5%), and passes the marks that were set beforehand."], "members": [{"member": "TiMe(OMe)3", "PBE0-D3(BJ)": 1.779}, {"member": "ZrMe(OMe)3", "PBE0-D3(BJ)": 1.92}, {"member": "HfMe(OMe)3", "PBE0-D3(BJ)": 1.91}, {"member": "SiMe(OMe)3", "PBE0-D3(BJ)": 1.642}, {"member": "GeMe(OMe)3", "PBE0-D3(BJ)": 1.771}, {"member": "SnMe(OMe)3", "PBE0-D3(BJ)": 1.961}]}]}